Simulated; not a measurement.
{"formula": "Fe2AlB2", "space_group": "Cmmm", "property": "shifts of the vibrations at Γ with pressure", "method": {"name": "harmonic modes at Γ, from force constants by displacements in r²SCAN, in cells with 2% less and more volume, with the shape and atoms relaxed, in the same magnetic order", "program": "The DFT code, with our own scripts for the modes and their slopes", "known_error": "In our only test on a metal, Sb, the slope was nearly twice the measured one, while in 14 insulators without moments, half of 62 measured slopes, all under 10 cm⁻¹ per GPa, were met within 0.4."}, "notes": ["A Grüneisen parameter is −d ln ν/d ln V, and a slope is that times the frequency over the bulk modulus, both at zero pressure and 0 K.", "In our tests, two codes' Grüneisen parameters differed by up to 0.15 for lines above 170 cm⁻¹, and mostly by up to 0.4 for those from 90 to 150, and none under 90 was compared.", "The k-points can move a metal's low modes far: in our tests a denser mesh raised one by half in one metal, and made a large imaginary one real in another.", "The remaining notes are on the crystal's structure and ground state.", "r²SCAN puts the magnetic metals Cr, Fe and Co too low in energy beside many of their compounds, so one that has been made can seem unstable, most of all where that element is among its competing phases.", "r²SCAN can give a metal moments that are too large, or that the real one lacks, and can choose the wrong order."], "caution": "Some of these results are doubtful; see the notes after them.", "structure": {"cell": {"a": 2.89, "b": 10.939, "c": 2.864}, "sites": [["Fe", "4i", 0, 0.1472, 0], ["Al", "2c", 0.5, 0, 0.5], ["B", "4j", 0, 0.2943, 0.5]], "relaxed_in": "r²SCAN", "starting_structure": "a measured one from the Crystallography Open Database"}, "values": {"highest_mode_slope_cm-1_per_GPa": 4.0, "highest_mode_gruneisen_parameter": 1.01, "least_gruneisen_parameter_of_modes_from_50_cm-1": 0.95, "modes": [{"frequency_cm-1": 219, "symmetry": "B3g", "allowed_in": "Raman", "gruneisen_parameter": 1.94, "slope_cm-1_per_GPa": 1.9, "kinetic_energy_and_motion": "Fe 99%"}, {"frequency_cm-1": 249, "symmetry": "B1g", "allowed_in": "Raman", "gruneisen_parameter": 1.27, "slope_cm-1_per_GPa": 1.4, "kinetic_energy_and_motion": "Fe 99%"}, {"frequency_cm-1": 249, "symmetry": "B1u", "allowed_in": "infrared", "gruneisen_parameter": 2.05, "slope_cm-1_per_GPa": 2.2, "kinetic_energy_and_motion": "Al 83%"}, {"frequency_cm-1": 253, "symmetry": "B3u", "allowed_in": "infrared", "gruneisen_parameter": 2.06, "slope_cm-1_per_GPa": 2.3, "kinetic_energy_and_motion": "Al 83%"}, {"frequency_cm-1": 319, "symmetry": "Ag", "allowed_in": "Raman", "gruneisen_parameter": 0.95, "slope_cm-1_per_GPa": 1.3, "kinetic_energy_and_motion": "Fe 100%"}, {"frequency_cm-1": 361, "symmetry": "B2u", "allowed_in": "infrared", "gruneisen_parameter": 1.94, "slope_cm-1_per_GPa": 3.0, "kinetic_energy_and_motion": "Al 63%, Fe 28%"}, {"frequency_cm-1": 492, "symmetry": "B3u", "allowed_in": "infrared", "gruneisen_parameter": 1.61, "slope_cm-1_per_GPa": 3.5, "kinetic_energy_and_motion": "B 85%, Fe 15%"}, {"frequency_cm-1": 518, "symmetry": "B3g", "allowed_in": "Raman", "gruneisen_parameter": 1.28, "slope_cm-1_per_GPa": 2.9, "kinetic_energy_and_motion": "B 99%"}, {"frequency_cm-1": 527, "symmetry": "B1u", "allowed_in": "infrared", "gruneisen_parameter": 1.5, "slope_cm-1_per_GPa": 3.4, "kinetic_energy_and_motion": "B 84%, Fe 16%"}, {"frequency_cm-1": 626, "symmetry": "B2u", "allowed_in": "infrared", "gruneisen_parameter": 1.45, "slope_cm-1_per_GPa": 4.0, "kinetic_energy_and_motion": "B 77%, Al 20%"}, {"frequency_cm-1": 713, "symmetry": "Ag", "allowed_in": "Raman", "gruneisen_parameter": 1.26, "slope_cm-1_per_GPa": 3.9, "kinetic_energy_and_motion": "B 100%; stretches B–B"}, {"frequency_cm-1": 904, "symmetry": "B1g", "allowed_in": "Raman", "gruneisen_parameter": 1.01, "slope_cm-1_per_GPa": 4.0, "kinetic_energy_and_motion": "B 99%; stretches B–B"}], "bulk_modulus_GPa": 229, "percent_change_of_axes_for_1_percent_of_volume": {"a": 0.3, "b": 0.35, "c": 0.35}}, "measured": ["Measured: bulk modulus 162.4 GPa (298 K, mechanical resonance)."], "ground_state": {"method": "r²SCAN", "program": "dft", "energy_above_hull_meV_per_atom": 5, "magnetic_order": "ferromagnetic"}, "notes_on_the_results": {"notes": ["If it's really a metal, free electrons largely hide the infrared lines.", "A separate calculation of its harmonic spectrum, by frozen waves, found no imaginary mode at its own wavevectors.", "The remaining notes are on the crystal's structure and ground state.", "The crystal lies 5 meV per atom above another structure of this formula, one from our own calculations in space group Pbam."]}, "run_times": {"this_property": ["r²SCAN relaxation in a fixed cell, 6 runs (5 atoms, 1,944 k-points, spin-polarised): from 9 s (3 steps) to 20 s (4 steps) on 16 vCPUs (AMD EPYC), summing to 73 s.", "r²SCAN finite-difference Γ-point phonons with their ground state, 3 runs (5 atoms, 1,944 k-points, spin-polarised): 2.7 min each on 16 vCPUs (AMD EPYC), summing to 8.2 min.", "Together these used 2.5 vCPU-hours."]}}